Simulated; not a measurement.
{"formula": "Ag", "space_group": "Fm-3m", "property": "the elastic constants, and the bulk, shear and Young's moduli", "method": {"name": "small strains, starting from the crystal as relaxed in RPBE", "program": "our DFT code", "run_in": "RPBE", "as_run": ["Our DFT code strained the relaxed crystal, in RPBE."], "in_general": "The cell is strained slightly along each independent direction, its atoms are relaxed, and the elastic constants are read from the stresses, in the ground state's own method and magnetic order. The moduli are Hill's means for a dense polycrystal at 0 K. They say how a perfect crystal gives at first, and nothing of when it yields or breaks. Our DFT code, VASP or ABINIT gives the forces and stresses, and our own scripts fit the constants to them. Outside our DFT code they also relax the atoms, and they correct VASP's stress for its cutoff."}, "notes": ["Our DFT code strained the relaxed crystal, in RPBE."], "structure": {"cell": {"a": 4.211}, "sites": [["Ag", "4a", 0, 0, 0]], "relaxed_in": "RPBE", "starting_structure": "a measured one from the Crystallography Open Database"}, "values": {"bulk_modulus_in_GPa": 74, "shear_modulus_in_GPa": 24, "Young's_modulus_in_GPa": 64}, "notes_on_the_results": {"notes": ["Elastic constants in GPa (atoms relaxed under strains of about 2%): C₁₁ = 91.6, C₁₂ = 65.8, C₄₄ = 35.2.", "A polycrystal, by Hill's mean: bulk modulus 74.4 GPa, shear modulus 23.5 GPa, Young's modulus 63.9 GPa, Poisson's ratio 0.36."]}, "run_times": {"this_calculation": ["Our DFT code, RPBE relaxation in a fixed cell for the elastic constants, 2 runs (1 atom, 27×27×27 k-mesh, 1 step): 14 to 16 s each on 4 vCPUs (AMD EPYC)."]}}